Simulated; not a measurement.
{"formula": "Ba2MnPd3As4", "space_group": "P-4m2", "property": "Bader charges", "method": {"name": "r²SCAN, with Bader's analysis of the density", "program": "our DFT code", "known_error": "In our tests on over 100 crystals, our DFT code's and VASP's mean charges of an element differed by 0.01 e in the median, and by about 0.3 e at most, in perchlorates, where our DFT code's match a calculation with all the electrons."}, "notes": ["Sites are numbered by element in the order of the structure's list, and are given only where an element's atoms differ by 0.05 e or more.", "A Bader charge is not an oxidation state: in a salt it's usually smaller, and in an alloy it also counts how the atoms share the space.", "Our own script averages the atoms' charges, and gives any maximum of the density on a bond between two like atoms of a non-metal or metalloid to those atoms.", "Electrons between the atoms, as in an electride, count as an atom's unless the density has a maximum there.", "The remaining notes are on the crystal's structure and ground state.", "r²SCAN can give a metal moments that are too large, or that the real one lacks, and can choose the wrong order."], "values": {"mean_charges_e": {"Ba": 1.3, "Mn": 0.82, "Pd": -0.38, "As": -0.57}, "charges_of_unlike_sites_e": {"As1": -0.24, "As2": -0.24, "As3": -0.9}, "mean_basin_volumes_Å3": {"Ba": 24.6, "Mn": 14.4, "Pd": 20.1, "As": 22.5}}, "structure": {"cell": {"a": 4.519, "c": 10.475}, "sites": [["Ba", "2g", 0, 0.5, 0.2561], ["Mn", "1a", 0, 0, 0], ["Pd", "1b", 0.5, 0.5, 0], ["Pd", "2g", 0, 0.5, 0.6125], ["As", "1c", 0.5, 0.5, 0.5], ["As", "1d", 0, 0, 0.5], ["As", "2g", 0, 0.5, 0.8706]], "relaxed_in": "r²SCAN", "starting_structure": "a calculated one from the Alexandria database"}, "ground_state": {"method": "r²SCAN", "program": "our DFT code", "energy_above_hull_meV_per_atom": 33, "magnetic_order": "antiferromagnetic"}, "run_times": {"this_property": ["Our DFT code, r²SCAN single point with Bader charges (20 atoms, 256 k-points, spin-polarised): 2.6 min on 16 vCPUs (AMD EPYC)."]}}